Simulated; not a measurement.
{"material": "A free film of antipolar orthorhombic (Pbca) Hf0.5Zr0.5O2 with (010) faces, 4 layers of cations thick, at its crystal's own lattice, bare", "series": ["A free film of Hf0.5Zr0.5O2 with faces that come from the fluorite cube's {100}, 4 layers of cations thick, at its crystal's own lattice, bare. What changes is the phase and its face.", "A free film of antipolar orthorhombic (Pbca) Hf0.5Zr0.5O2 with (010) faces, at its crystal's own lattice, bare. What changes is the thickness.", "A free film of a compound in the phase antipolar orthorhombic (Pbca) with (010) faces, 4 layers of cations thick, at its crystal's own lattice, bare. What changes is the compound."], "method": "Plane-wave PAW DFT in VASP 6.6.1, with static nuclei and a 600 eV cutoff, on a neutral periodic film of Zr8Hf8O32 with 14 Å of vacuum and a dipole correction. It was cut from the crystal's r²SCAN+rVV10 structure (indexed on a cell of 10.023, 5.238 and 5.063 Å at 90.0°, 90.0° and 90.0°), with a face of 5.063 × 10.023 Å at 90.0°. Hf and Zr fill alternate planes, which cross the film. Energies are on a 2×1 k-mesh that is shifted off Γ. Levels are on a 2×2 one with Γ, which can miss a band's edge, and so are HSE06's energies, as differences from r²SCAN+rVV10's. One-shot HSE06 is HSE06's energy and levels on r²SCAN+rVV10's orbitals, without self-consistency. There is no vibrational energy, substrate or electrode. The learned potential PET-MAD, with an electrostatic term of ours, relaxed 2220 arrangements of a face on 5 cuts of the crystal, with the inside held, and then 87 whole films. It also relaxed 16 starts made from the forms that like films take at another thickness or strain, in a smaller cell or in a like compound, or from its own with Hf and Zr exchanged. With steps from PET-MAD, r²SCAN+rVV10 relaxed 4 structures, and this is the lowest that keeps the phase. The others ended +0.19, +0.31 and -1.14 eV from it. No larger cell was searched, and no other phase unless this film or a like one fell into it. Every atom was free, with no symmetry. The other functionals' values are single points on that structure and on its crystal's. By our own marks, a film keeps its phase if at most a twentieth of its middle layers' bonds break, as few are new, and as vectors they lie within 0.35 Å of the crystal's on average. A bond that moves by over 1.2 Å counts as broken.", "known_errors": ["r²SCAN+rVV10's bare surface energies, as means over Wulff shapes, against 17 measured on oxides, nearly all by calorimetry on powders: 28% off on average (our mark is 25%), and 7 are too large in size; the changes between them are 79% off (mark 50%), and 37 of 49 go the right way. This missed our marks. The measurements disagree too: monoclinic ZrO2 has 3.45 J/m² by its heat of solution (Radha et al., 2009), and 1.93 by that of adsorbing water (Drazin and Castro, 2015).", "r²SCAN+rVV10's shifts of the outer atoms, against 18 from diffraction on TiO2, Al2O3, MgO and ZnO: 64% off on average (our mark is 40%), and 12 are too large in size; 16 of 18 have the right sign. This missed our marks.", "The crystals' ionisation energies in HSE06, one-shot or self-consistent, against 9 from photoemission on oxides and GaN: 7% off on average (our mark is 10%), and 3 are too large in size; the changes between them are 71% off (mark 50%), and 24 of 27 go the right way. This missed our marks.", "A search with twice the effort, from another seed, found a lower form, by over 0.02 J/m², in 0 of 40 bare films that keep their phase. The largest gain was 0.00 J/m², or 0% of their mean surface energy.", "The records give the forms so found, but a film with no such start may have missed as much.", "In PBEsol, Quantum ESPRESSO's energies for each area differ from VASP's by 1.1% on average, in 82 of our bare films.", "On average over the 306 of our bare Hf0.5Zr0.5O2 films that had both, one-shot HSE06 differs from self-consistent HSE06 by 0.2% in the energy for each area, +0.05 eV (+0.6%) in the ionisation energy and +0.13 eV (+2.4%) in the gap."], "doubts": ["Some of these results are doubtful; see the notes after them."], "thickness_at_the_crystal's_density_nm": 1.05, "r²SCAN+rVV10_phase": "Of the 84 bonds that its middle has as cut, it has broken 0, and it has made 4 new. As vectors they lie 0.34 Å from the crystal's. The coordination there is 6.7. So it keeps its phase. It is only metastable, as another film that was found lies 1.14 eV a cell (71 meV per cation) lower in r²SCAN+rVV10, at the same lattice. Of the 84 bonds that that one's middle has as cut, it has broken 8, and it has made 9 new. As vectors they lie 0.69 Å from the crystal's. The coordination there is 5.6. So it has left its phase, as it was cut. Of the compound's crystals that we calculated, each turned and strained to fit, the nearest to its middle is tetragonal (P4₂/nmc), with the atoms a root-mean-square 0.09 Å off, and the next is non-polar orthorhombic (Pbcn), at 0.39 Å.", "energies": {"about": "The film's energy over that of its crystal, for the area of its two faces, so it's their mean.", "surface_energy_J_per_m2": {"r²SCAN+rVV10": 2.049, "r²SCAN": 1.788, "PBEsol": 1.65, "LDA": 1.871, "one-shot HSE06": 1.609, "HSE06": 1.605, "spread_as_percent_of_the_main_value": 22}, "the_compound's_usual_phase": "monoclinic (P2₁/c)", "the_film's_energy_over_that_phase's_crystal_meV_per_cation": {"r²SCAN+rVV10": 832.7, "r²SCAN": 749.0, "PBEsol": 694.3, "LDA": 767.7, "one-shot HSE06": 691.8, "HSE06": 690.8}, "its_own_crystal's_part_of_that_meV_per_cation": {"r²SCAN+rVV10": 21.6, "r²SCAN": 40.9, "PBEsol": 40.9, "LDA": 26.8, "one-shot HSE06": 54.8, "HSE06": 55.4}}, "r²SCAN+rVV10_stress": {"about": "The film's stress beyond its crystal's, as the mean of its two faces. It's positive where a face would shrink, and x is along the cell's first axis.", "surface_stress_N_per_m": {"xx": -2.29, "yy": -4.52, "xy": 0.0}}, "levels_eV": {"the_top's_vacuum_over_the_bottom's": {"r²SCAN+rVV10": -0.01, "r²SCAN": -0.01, "PBEsol": 0.0, "LDA": 0.0, "HSE06": -0.02}, "about_the_edges": "Against the vacuum beside each face. The film's own edges are its last filled and first empty levels, wherever in the film they lie. The crystal's edges are those of the bulk, placed by the mean potential at the middle layers' cations, so they leave out surface states and confinement.", "the_film's_own_edges": {"r²SCAN+rVV10": {"top": {"ionisation_energy": 8.16, "electron_affinity": 4.47}, "bottom": {"ionisation_energy": 8.16, "electron_affinity": 4.48}, "gap": 3.69}, "one-shot HSE06": {"top": {"ionisation_energy": 8.92, "electron_affinity": 3.99}, "bottom": {"ionisation_energy": 8.93, "electron_affinity": 4.0}, "gap": 4.93}, "HSE06": {"top": {"ionisation_energy": 8.91, "electron_affinity": 4.12}, "bottom": {"ionisation_energy": 8.93, "electron_affinity": 4.15}, "gap": 4.79}}, "the_crystal's_edges": {"r²SCAN+rVV10": {"top": {"ionisation_energy": 9.01, "electron_affinity": 4.53}, "bottom": {"ionisation_energy": 9.02, "electron_affinity": 4.54}, "gap": 4.48}, "one-shot HSE06": {"top": {"ionisation_energy": 9.77, "electron_affinity": 4.06}, "bottom": {"ionisation_energy": 9.77, "electron_affinity": 4.07}, "gap": 5.7}, "HSE06": {"top": {"ionisation_energy": 9.82, "electron_affinity": 4.2}, "bottom": {"ionisation_energy": 9.84, "electron_affinity": 4.22}, "gap": 5.61}}}, "r²SCAN+rVV10_structure": {"about": "Coordinations are Hoppe's effective ones, with their weighted bond lengths. An anion's charge is Bader's, with its hydrogens'. A face's anions are those down to 1.2 Å under its outer layer of cations.", "space_group_within_0.05_A": "Pc", "its_cut_leaves_two_like_faces": true, "the_crystal": {"coordination": 6.9, "bond_A": 2.141, "bader_charge_e": 2.67, "anions": ["8 O on 3 cations at 2.11 Å, -1.33 e", "8 O on 4 cations at 2.18 Å, -1.34 e"]}, "layers_of_cations_from_the_top": {"coordination": [5.3, 6.7, 6.7, 5.2], "bond_A": [2.059, 2.128, 2.13, 2.053], "bader_charge_e": [2.58, 2.66, 2.67, 2.58]}, "spacings_between_them_A": [2.493, 2.648, 2.507], "their_changes_from_the_crystal's_percent": [-4.8, 1.1, -4.3], "each_face's_anions_and_any_foreign_ones_inside": {"top": ["4 O on 2 cations at 1.96 Å, -1.21 e", "2 O on 3 cations at 2.10 Å, -1.34 e", "2 O on 4 cations at 2.25 Å, -1.38 e"], "bottom": ["4 O on 2 cations at 1.96 Å, -1.21 e", "2 O on 3 cations at 2.09 Å, -1.33 e", "2 O on 4 cations at 2.25 Å, -1.38 e"]}, "cell_A": [[5.063, 0.0, 0.0], [0.0, 10.023, 0.0], [0.0, 0.0, 23.9]], "fractional_positions": {"O": "0.5086 0.9910 0.7069; 0.9876 0.4910 0.7069; 0.5096 0.7172 0.7050; 0.9870 0.2171 0.7049; 0.0550 0.7226 0.6318; 0.4413 0.2226 0.6318; 0.0325 0.9837 0.6190; 0.4635 0.4837 0.6190; 0.5322 0.9861 0.5995; 0.9638 0.4861 0.5995; 0.5551 0.7371 0.5932; 0.9410 0.2371 0.5931; 0.3696 0.2842 0.5225; 0.1262 0.7842 0.5225; 0.4863 0.5266 0.5032; 0.0096 0.0266 0.5032; 0.9900 0.5254 0.4987; 0.5059 0.0255 0.4986; 0.6251 0.7870 0.4765; 0.8708 0.2870 0.4765; 0.4259 0.2358 0.4071; 0.0700 0.7358 0.4071; 0.4739 0.4841 0.4018; 0.0220 0.9840 0.4017; 0.9786 0.4805 0.3832; 0.5173 0.9805 0.3831; 0.5639 0.7174 0.3669; 0.9321 0.2173 0.3669; 0.4766 0.2125 0.2953; 0.0198 0.7125 0.2953; 0.4788 0.4894 0.2931; 0.0170 0.9894 0.2931", "Zr": "0.7429 0.1054 0.6639; 0.7533 0.6053 0.6639; 0.7205 0.3825 0.5467; 0.7754 0.8826 0.5467; 0.7447 0.6146 0.4361; 0.7512 0.1146 0.4360; 0.6421 0.3514 0.3409; 0.8540 0.8514 0.3409", "Hf": "0.3494 0.8545 0.6566; 0.1469 0.3546 0.6565; 0.2568 0.1140 0.5652; 0.2391 0.6140 0.5652; 0.2232 0.3857 0.4542; 0.2726 0.8858 0.4542; 0.2571 0.6033 0.3396; 0.2390 0.1034 0.3395"}}, "notes_on_the_results": {"doubts": ["Any faces with which it leaves its phase are passed over, so its faces needn't be those that it has at other thicknesses.", "No barrier towards the lower film was calculated, so this one may only rest on a shoulder on the way there."]}, "run_times": ["a crystal's r²SCAN+rVV10 relaxation in VASP, with steps from PET-MAD, 5 runs (12 to 24 atoms): 246 to 776 s each on 16 vCPUs (AMD EPYC, Intel Xeon).", "a search of the faces with the learned potential PET-MAD, 6 runs (48 atoms): 352 to 754 s each on 16 vCPUs (AMD EPYC, Intel Xeon).", "a film's r²SCAN+rVV10 relaxation in VASP, with steps from PET-MAD, 4 runs (48 atoms): 324 to 530 s each on 16 vCPUs (AMD EPYC, Intel Xeon).", "relaxations with the learned potential PET-MAD, 3 runs (48 atoms): 66 to 122 s each on 8 vCPUs (AMD EPYC, Intel Xeon).", "a film's single points in VASP, in r²SCAN+rVV10, r²SCAN, PBEsol and the LDA, with Bader's charges by critic2 (48 atoms): 753 s on 16 vCPUs (Intel Xeon).", "a film's one-shot HSE06 single point in VASP, after one in r²SCAN+rVV10 (48 atoms): 771 s on 16 vCPUs (AMD EPYC).", "a film's HSE06 single point in VASP, after one in r²SCAN+rVV10 (48 atoms): 7,661 s on 32 vCPUs (Intel Xeon).", "a crystal's single points in VASP, in r²SCAN+rVV10, r²SCAN, PBEsol and the LDA, with Bader's charges by critic2 (24 atoms): 326 s on 8 vCPUs (Intel Xeon).", "a crystal's one-shot HSE06 single point in VASP, after one in r²SCAN+rVV10, 2 runs (24 atoms): 231 to 281 s each on 16 vCPUs (Intel Xeon).", "a crystal's HSE06 single point in VASP, after one in r²SCAN+rVV10, 3 runs (12 to 24 atoms): 929 to 4,930 s each on 32 vCPUs (AMD EPYC).", "a crystal's single points in VASP, in r²SCAN+rVV10, r²SCAN, PBEsol and the LDA, with Bader's charges by critic2, 2 runs (12 to 24 atoms): 322 to 505 s each on 16 vCPUs (AMD EPYC).", "a crystal's one-shot HSE06 single point in VASP, after one in r²SCAN+rVV10 (12 atoms): 210 s on 8 vCPUs (AMD EPYC)."]}